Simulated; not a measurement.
{"formula": "Mn2Sc2O7", "space_group": "Fd-3m", "property": "vacancy", "of": {"defect": "O vacancy", "site": ["O", "48f", 0.3351, 0.125, 0.125], "charge": 0}, "method": {"name": "r²SCAN+U (U = 1.7 eV on Mn) supercell, relaxed in a fixed cell", "program": "dft", "known_error": ""}, "notes": ["It is in a ferromagnetic supercell of 132 atoms that repeats every 11.7 Å.", "With a U, the energy of elemental O has a shift that is fitted to measured formation enthalpies.", "In the compound the chemical potential of O is at most its element's, and wherever it is lower, the vacancy costs less by as much.", "Only the neutral defect was calculated, though in a crystal with a gap a charged one may cost less.", "An element's sites are numbered in the order in which the structure lists them.", "The remaining notes are on the crystal's structure and ground state.", "In our tests on oxides, the gap in r²SCAN with a U missed measured ones by 0.5 eV on average, and was about as often too wide as too narrow.", "r²SCAN+U can choose the wrong magnetic order, or give one to a crystal that really has none."], "structure": {"origin_choice": 2, "cell": {"a": 9.59}, "sites": [["Mn", "16c", 0, 0, 0], ["Sc", "16d", 0.5, 0.5, 0.5], ["O", "8b", 0.375, 0.375, 0.375], ["O", "48f", 0.3351, 0.125, 0.125]], "relaxed_in": "r²SCAN+U (U = 1.7 eV on Mn)", "starting_structure": "a calculated one from the Materials Project"}, "values": {"formation_energy_with_its_atom_put_in_its_element_eV": 2.35, "element_as": "O₂'s fitted energy", "change_of_net_moment_muB": 2.0}, "ground_state": {"method": "r²SCAN+U", "program": "dft", "energy_above_hull_meV_per_atom": 0, "magnetic_order": "ferromagnetic"}, "notes_on_the_results": {"notes": ["Of the sites that DFT relaxed, the cheapest is O2.", "Relaxing moves the nearest atoms: 2 Mn by under 0.01 Å. The distances that shorten by 0.4 Å or more, to under 3.6 Å, are 2 O–O from 3.93 to 3.51 Å.", "The crystal's gap in r²SCAN+U is 1.87 eV, and the vacancy leaves 1.0 electrons in it, about 0.4 eV above the valence band, and 1.0 electrons in it, about 0.8 eV above the valence band.", "Taken as a simple anion's, the vacancy frees two electrons. A U can hold them on single atoms, so relaxations were started with them on chosen atoms, and with none chosen. In the lowest, they go mainly to 2 Mn at 1.9 Å from the empty site. The moment within those atoms' spheres is 3.2 μB, against 2.6 in the crystal. Every start ended in that state. Other placements may be lower.", "A learned potential (PET-OMat) gave DFT its first guess, and found no other low minimum by pushing the atoms around this vacancy. A further site was relaxed only with that potential, which puts O1 higher, though it can misrank them."]}, "run_times": {"this_property": ["The learned potential PET-OMat, relaxations of a supercell with a vacancy (131 atoms, 2 defect positions): 64 s on 16 vCPUs (Intel Xeon).", "r²SCAN+U relaxation in a fixed cell, 4 runs (5 k-points, spin-polarised): from 80 s (131 atoms, 4 steps) to 2.4 min (131 atoms, 5 steps) on 16 vCPUs (AMD EPYC), summing to 7.3 min.", "r²SCAN+U single point, 2 runs (22 atoms, spin-polarised): 21 s (30 k-points) and 43 s (108 k-points) on 4 vCPUs (AMD EPYC).", "r²SCAN+U single point (131 atoms, 18 k-points, spin-polarised): 2.8 min on 16 vCPUs (AMD EPYC).", "Together these used 3.1 vCPU-hours.", "Its runs, timed or not, include those on the perfect crystal, but not any shared ones behind its element's energy."]}}